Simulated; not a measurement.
{"formula": "CuInGeSe4", "space_group": "I-4", "property": "point defect", "of": {"defect": "Al on Ge's site"}, "method": {"name": "HSE06 supercell at one k-point, with the atoms held where r²SCAN+rVV10 left them after a search in PBEsol, and corrected for its size", "program": "VASP 6.6.1, with our DFT code for the band gap and the permittivities, and pydefect 0.10.1 for the correction", "known_error": "Only two deep acceptors' levels were checked, which were 0.06 and 0.13 eV deeper than measured."}, "notes": ["Charges from +1 to −1 were calculated, in a supercell of 56 atoms whose images lie 11.5 Å apart. There, at one mean-value k-point, away from Γ, VASP relaxed eight defect structures with PBEsol, and then, with r²SCAN+rVV10, the best at each charge that the defect held. A relaxation stops, often at its first step in the second functional, once it is predicted to gain under 4 meV more in the first or 8 meV in the second, and that gain is counted. One that runs out of steps may have up to 50 meV left. The size correction (after Kumagai and Oba) uses a static permittivity of 10.7 to 11.8 by axis.", "Only the nearest neighbours are listed, so longer bonds may be left out.", "The remaining notes are on the crystal's structure and ground state.", "r²SCAN+rVV10 puts Cu's and Ag's filled d levels too high, so such a compound's gap is typically 0.6 to 1.1 eV too narrow, and can close."], "caution": "Some of these results are doubtful; see the notes after them.", "structure": {"cell": {"a": 5.744, "c": 10.655}, "sites": [["Cu", "2a", 0, 0, 0], ["In", "2b", 0, 0, 0.5], ["Ge", "2c", 0, 0.5, 0.25], ["Se", "8g", 0.2372, 0.232, 0.137]], "relaxed_in": "r²SCAN+rVV10", "starting_structure": "a calculated one from the Materials Project"}, "values": {"host_band_gap_eV": 1.74, "stable_charges": [0, -1], "transition_levels": [{"charges": "0/-1", "above_valence_band_eV": null, "below_conduction_band_eV": null}]}, "ground_state": {"method": "r²SCAN+rVV10", "program": "our DFT code", "energy_above_hull_meV_per_atom": 0, "magnetic_order": "none"}, "notes_on_the_results": {"notes": ["VASP then ran HSE06 on two of the defect's structures and on the perfect cell, with the atoms held. Those are the states that were stable in r²SCAN or might become so, and the hybrid hasn't tested any other charge. The valence-band top is the perfect cell's highest level, moved by r²SCAN's step from its k-point to the true top, and the gap of 1.7 eV is HSE06's by our DFT code.", "A carrier is widely spread in the hybrid. In so small a cell its exchange with itself and the size correction then make its level too deep, so that isn't settled. In our tests such acceptors came out 0.15 to 0.35 eV deeper than measured.", "As the Fermi level rises through the gap, the defect's charge goes from 0 to −1. (0/−1) isn't settled, and came out 0.17 eV above the valence-band top and 1.57 eV below the conduction-band bottom. No positive state was found to be stable in the gap.", "Counting from the valence-band top, the study from r²SCAN+rVV10's energies, in the same gap, has (0/−1) shallow, about 0.071 eV from the valence-band top by a hydrogen-like model.", "At a charge of −1, it has 4 Se at 2.39 Å, where Ge had 4 Se at 2.38 Å. At a charge of 0, with one unpaired electron, it has 4 Se at 2.39 Å, where Ge had 4 Se at 2.38 Å.", "At a charge of 0 a carrier has a wide orbital, which in so small a cell gains up to 0.09 eV too much by exchange with itself, so it may be bound that much less.", "Another form of this crystal is 2 meV per atom lower, so this one may be unstable to a distortion that this supercell can't hold."]}, "run_times": {"this_property": ["Our DFT code, r²SCAN single point, 2 runs (7 atoms): 8 s (4×4×4 k-mesh) and 12 s (245 k-points) on 4 vCPUs (AMD EPYC).", "Our DFT code, r²SCAN single point with band energies, 3 runs (7 atoms): from 7 s (4×4×4 k-mesh, bands at 3 k-points) to 14 s (4×4×4 k-mesh, bands at 62 k-points) on 4 vCPUs (AMD EPYC), summing to 28 s.", "Our DFT code, HSE06 single point with band energies (7 atoms, 5×5×5 k-mesh, bands at 2 k-points): 84 s on 16 vCPUs (AMD EPYC).", "Our DFT code, r²SCAN DFPT Γ-point phonons, permittivity and Born charges with their ground state (7 atoms, 128 k-points, 9×9×9 k-mesh for the density and further k-points of its own for the field's response): 6.8 min on 4 vCPUs (Intel Xeon 6975P-C).", "pydefect, finite-size charge corrections, 8 runs: 2 to 3 s each on 4 vCPUs (AMD EPYC), summing to 21 s.", "Its runs, timed or not, include those on the perfect crystal, and the semilocal search for the defect's structures."]}}